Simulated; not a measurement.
{"formula": "Mg2Co3Ge", "space_group": "P6_3/mmc", "property": "magnetic moments under pressure", "method": {"name": "r²SCAN, from cells of slightly less and more volume with the shape and atoms relaxed, at 0 K", "program": "dft", "known_error": "In our tests of r²SCAN on three strongly magnetic metals, the net moment's fall with pressure was within 12% of the measured one in two of them, but three times too small in YFe₂, and in 29 crystals whose d ln m/d ln V was 1 or more, another meta-GGA found no magnetic order in half, and typically differed by a factor of two in the rest."}, "notes": ["The remaining notes are on the crystal's structure and ground state.", "r²SCAN puts the magnetic metals Cr, Fe and Co too low in energy beside many of their compounds, so one that has been made can seem unstable, most of all where that element is among its competing phases.", "r²SCAN can give a metal moments that are too large, or that the real one lacks, and can choose the wrong order."], "caution": "Some of these results are doubtful; see the notes after them.", "values": {"log_moment_slope_with_log_volume": 0.73, "hydrostatic_bulk_modulus_GPa": 121}, "structure": {"cell": {"a": 4.912, "c": 7.908}, "sites": [["Mg", "4f", "1/3", "2/3", 0.0659], ["Co", "6h", 0.8268, 0.6536, 0.25], ["Ge", "2a", 0, 0, 0]], "relaxed_in": "r²SCAN", "starting_structure": "a calculated one from the Alexandria database"}, "ground_state": {"method": "r²SCAN", "program": "dft", "energy_above_hull_meV_per_atom": 40, "magnetic_order": "antiferromagnetic"}, "notes_on_the_results": {"notes": ["With 2% less and more volume (steps of 0.02 in ln V), and the shape and atoms relaxed, in the same magnetic order, the pressure changes by +2.52 and −2.31 GPa, which is a bulk modulus of 121 GPa. Each 1% of volume changes a by 0.33% and c by 0.35%.", "The integral of the spin density's size, which is 0.97 μB per atom, changes by −1.49% when squeezed and by +1.45% when stretched, so d ln m/d ln V is 0.73.", "Its elastic constants didn't settle whether the structure is mechanically stable, and these results are for it with its symmetry kept."]}, "run_times": {"this_property": ["r²SCAN relaxation in a fixed cell, 5 runs (12 atoms, 700 k-points, spin-polarised): from 43 s (3 steps) to 1.7 min (4 steps) on 16 vCPUs (AMD EPYC), summing to 5.2 min."]}}